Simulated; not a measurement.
{"formula": "HgF", "space_group": "I4/mmm", "property": "an error bar on a formation energy", "method": {"name": "BEEF-vdW's ensemble, starting from the crystal as relaxed in r²SCAN+rVV10", "program": "VASP 6.6.1", "settings": {"compare": "elements"}, "run_in": "BEEF-vdW", "as_run": ["Energies in BEEF-vdW, by VASP. Each spread is one standard deviation over its ensemble of functionals, with the structures and densities held.", "The crystal was relaxed again in BEEF-vdW, and its volume grew by 24.9%."], "by_quantity": ["formation energy: BEEF-vdW, with its ensemble's spread"], "in_general": "The crystal, its elements and competing phases are relaxed in BEEF-vdW, a trained functional with an ensemble of variants (Wellendorff et al., 2012). Of our 124 nonmagnetic compounds, 65% had a measured enthalpy within one spread. BEEF-vdW's formation enthalpies were 0.18 eV per atom too shallow for insulators, 0.12 for carbides, nitrides and borides, and about right for intermetallics. The spread misses errors that all variants share, as in NiO. VASP gives the energies, their parts, forces and stresses, and ASE makes the ensemble's members from the parts. Our own scripts step the structures to their minima, take differences between phases, and work out the members' spread and shares."}, "notes": ["Energies in BEEF-vdW, by VASP. Each spread is one standard deviation over its ensemble of functionals, with the structures and densities held.", "It wasn't set against any competing phase."], "caution": "Some of these results are doubtful; see the notes after them.", "values": {"formation_energy_in_BEEF-vdW_in_eV_per_atom": "-1.197 (relaxed again to an a axis 12% longer than its ground state's)", "spread_of_the_formation_energy_over_BEEF-vdW's_ensemble_in_eV_per_atom": "0.148 (relaxed again to an a axis 12% longer than its ground state's)"}, "structure": {"cell": {"a": 3.592, "c": 11.017}, "sites": [["Hg", "4e", 0, 0, 0.1148], ["F", "4e", 0, 0, 0.3105]], "relaxed_in": "r²SCAN+rVV10", "starting_structure": "a measured one from the Crystallography Open Database"}, "notes_on_the_results": {"notes": ["The crystal was relaxed again in BEEF-vdW, and its volume grew by 24.9%.", "Formation energy: −1.197 eV per atom, with a spread of 0.148, from fcc Hg (space group Fm-3m, not its usual form; BEEF-vdW hardly binds mercury, so this is a much expanded insulator, and not the metal) and F₂ molecules.", "In BEEF-vdW the crystal relaxed again to an a axis 12% longer than its ground state's. So a difference from a value for the ground state's structure may be partly the structure's."], "on_the_method": {"uncertainty_of_the_calculation": {"formation energy": "0.15 eV per atom"}}}, "run_times": {"this_calculation": ["VASP, BEEF-vdW single point (4 atoms, 75 k-points, light settings): 18 s on 16 vCPUs (AMD EPYC).", "The learned potential PET-OMat, finite-difference Hessian to precondition DFT's relaxation, 3 runs (4 atoms): 8 to 11 s each on 4 vCPUs (Intel Xeon), summing to 28 s.", "VASP, BEEF-vdW relaxation, 3 runs (4 atoms): from 49 s (75 k-points, 3 steps) to 1.9 min (75 k-points, 7 steps) on 16 vCPUs (AMD EPYC), summing to 3.9 min.", "VASP, BEEF-vdW single point with its error ensemble, 3 runs: from 13 s (1 atom, 7×7×7 k-mesh) to 3.0 min (2 atoms, 1 k-point) on 16 vCPUs, summing to 3.8 min.", "Together these used 2.2 vCPU-hours."]}}